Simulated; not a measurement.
{"formula": "Rb3GdI6", "space_group": "C2", "property": "refractive index and optical absorption", "method": {"name": "r²SCAN+rVV10 by independent particles, moved to HSE06's gap, without excitons, local fields, phonons or spin–orbit coupling", "program": "dft", "known_error": "We have no test on magnets, and in our tests on 54 other crystals with direct gaps over 1.2 eV, it missed the refractive index measured below the gap by 3% on average."}, "notes": ["In a magnet one shift for all transitions is crude, and those within an ion's own shell, which colour many such crystals, are missing. If p, d or f levels of I form a band edge, spin–orbit coupling mixes them, which can brighten a weak or forbidden transition, though not one that parity forbids. r²SCAN+rVV10 misplaces the f levels of Gd, so the transitions from or to them are unreliable.", "Spin–orbit coupling, which is left out, narrows the band gap by an estimated 0.43 eV, and may move the onsets by as much.", "The onsets rest on HSE06's gap, which is too narrow in such halides, and leave out excitons, which lower a real edge and so take back part of that error. In our tests on five, that gap lay from 1.5 eV under the measured edge of absorption to 0.3 above it.", "Coordinates of k are in the reciprocal axes of the conventional cell.", "The remaining notes are on the crystal's structure and ground state.", "The gap of a halide in r²SCAN+rVV10 is typically 25 to 35% too narrow, by our tests.", "With spin–orbit coupling a gap in r²SCAN+rVV10 is usually too narrow, so it needn't be nearer the real one than the gap without.", "r²SCAN+rVV10 can choose the wrong magnetic order, or give one to a crystal that really has none."], "caution": "The crystal's structure or ground state is in some doubt; see the notes after the results.", "values": {"refractive_index_at_long_wavelengths": 1.71, "electronic_permittivity": 2.92, "refractive_index_at_589_nm": 1.74, "birefringence_at_long_wavelengths": 0.008, "birefringence_at_589_nm": 0.009, "abbe_number": 29, "onset_of_direct_absorption_at_1_per_μm_eV": 4.46, "onset_above_band_gap_eV": 0.11, "onset_of_direct_absorption_at_10_per_μm_eV": 5.51, "direct_absorption_at_589_nm_per_μm": 0, "efficiency_of_an_ideal_solar_cell_0.5_μm_thick_by_direct_absorption_percent": 0.0}, "structure": {"cell": {"a": 8.863, "b": 14.836, "c": 8.378, "beta": 111.33}, "sites": [["Rb", "2a", 0, 0, 0], ["Rb", "2a", 0, 0.324, 0], ["Rb", "2b", 0, 0.8481, 0.5], ["Gd", "2a", 0, 0.6598, 0], ["I", "4c", 0.1973, 0.6596, 0.7657], ["I", "4c", 0.2243, 0.8049, 0.2272], ["I", "4c", 0.2244, 0.5163, 0.2326]], "relaxed_in": "r²SCAN+rVV10", "starting_structure": "a calculated one, made by putting other elements into a structure from the Materials Project or the Crystallography Open Database and relaxing it with the learned potential PET-OMat"}, "ground_state": {"method": "r²SCAN+rVV10", "program": "dft", "energy_above_hull_meV_per_atom": 56, "magnetic_order": "ferromagnetic", "kind_of_order_is_decided_in_this_method": false}, "notes_on_the_results": {"notes": ["Every transition is moved up by 1.57 eV, which makes the least direct gap 4.40 eV, as in HSE06. The band gap in HSE06 is 4.35 eV, and without phonons nothing is absorbed between the two.", "The transition across r²SCAN+rVV10's least direct gap, at the zone-boundary point k = (0.5, 0.5, −0.5), is forbidden or nearly so: its Kane energy 2|p|²/m is under 0.01 eV. The first transition at that point whose mean Kane energy is 1 eV or more lies 1.33 eV higher.", "The polarisations' onsets lie close together: their spread, from where one reaches 1 per μm to where all do, is 0.01 eV.", "Up to 11 eV, the mean ε₂, smoothed by 0.1 eV, has 5 peaks, of which the lowest in energy and the most prominent are 0.36 at 4.6 eV, 2.5 at 5.8 eV, 2.9 at 6.6 eV and 4.6 at 8.3 eV.", "The remaining notes are on the crystal's structure and ground state.", "Another structure of this formula, one from our own calculations in space group P-31c, lies 13 meV per atom below the crystal.", "The magnetic order is undecided, since the lowest states are too close to rank with confidence. The spins lie 8.4 Å or more apart and hardly couple, so they would be paramagnetic at all but the lowest temperatures."]}, "run_times": {"this_property": ["HSE06 single point with band energies (10 atoms, 20 k-points, bands at 4 k-points, spin-polarised): 43 s on 16 vCPUs (AMD EPYC 9R45).", "r²SCAN+rVV10 single point with independent-particle optics (10 atoms, 96 k-points, 48-point k-mesh for the optics, 172 bands, k·p interpolation between the k-points, spin-polarised): 96 s on 16 vCPUs (AMD EPYC).", "r²SCAN+rVV10 single point with independent-particle optics (10 atoms, 96 k-points, 1 k-point for the optics, 43 empty bands, spin-polarised): 1.8 min on 16 vCPUs (AMD EPYC).", "Together these used 65 vCPU-minutes."]}}